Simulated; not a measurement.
{"title": "The resistivity that dilute Al adds to TiSi2 (C49)", "method": "Plane-wave PAW DFT in our DFT code, at 570 eV with a Fermi–Dirac smearing of 0.1 eV. In a small cell of 72 sites, r²SCAN relaxed each defect from one or more shaken starts with no symmetry, and the lowest end was searched for lower electronic and magnetic states in each functional but LAK, which is run without spin, and only where r²SCAN finds no moment. A moment that gains under 0.01 eV is dropped. That form, and up to two within 0.2 eV of it, were then relaxed with their symmetry held in a large cell of 216 sites at the crystal's own lattice, which chose between them. The resistivity is that of a lone defect in the infinite metal, to all orders in the large cell's self-consistent potential (on 3×3×3 k-points), and is averaged over its equivalent sites and orientations. One at.% is one defect for each 100 of the crystal's atoms. PBEsol, RPBE and LAK take the same structure, scaled to their own volume of the crystal. It's the cold, dilute limit, with no phonons, clusters or Kondo effect, and with no spin–orbit coupling unless that is named.", "our tests": "In our r²SCAN tests on about ten symmetric defects in six good metals, a denser mesh or a smearing of 0.04 eV changed the resistivity by at most 2%, and a cell of half the size by at most 4% (or 5% for one very weak scatterer). On 28 impurities' places, about twice as many fresh starts of the same kinds found nothing lower by more than about 0.01 eV, but other kinds of start often did. The functionals' spread is no bound on the error. Where H, B, C, N, O, F, P, S, Cl or Ar stands for a host atom, it was also searched from farther off that site. That found a lower form or pair at about one site in five, as their records say. Other guests had that search only in a few roomy hosts. About 600 of the searched sites also had a wider search in VASP, which led to a still lower form or pair at about 4% of them, so some of the rest probably have one too.", "lab check": "This method passed its lab check on elemental metals. The main method differed from the measured residual resistivities of 67 solutes and vacancies, in 12 elemental metals, by 30% on average, where our limit for passing is 35%. The 6 vacancies were off by a factor of 1.6 on average (5 too high), and the 12 solutes in cobalt by a factor of 1.6 on average (11 too low). The worst was a magnetic solute, too low by a factor of 4.9 in r²SCAN, but within a quarter in three other functionals. The main method differed from 6 less certain values, among them Ru's only two, by a factor of 2.3 on average. We found no measurement for Rh, Ir or a compound.", "host": {"formula": "TiSi2", "structure": "C49", "space group": "Cmcm (63)", "a, b and c in r²SCAN, Å": [3.528, 13.514, 3.565]}, "defects": [{"defect": "Al on the Ti site", "the added resistivity in the dilute limit, in µΩ·cm per at.%, as a mean over directions": {"r²SCAN": 44.5, "PBEsol": 44.1, "RPBE": 46.4, "LAK": 44.7}, "the methods' range, as % of their mean": 5, "that resistivity along each axis, in r²SCAN": {"a": 34.7, "b": 77.5, "c": 21.4}, "that resistivity from the small cell, in r²SCAN": {"relaxed": 45.1, "with the host's atoms left on their sites": 41.9}, "the relaxed defect, in r²SCAN": {"nearest atoms' distances from it, Å (and those of their sites in the perfect crystal)": ["4 Si at 2.59 (2.57)", "2 Si at 2.69 (2.70)", "2 Si at 2.70 (2.70)", "2 Si at 2.76 (2.77)"], "largest move of a host atom, Å": 0.03, "swelling of the crystal at a fixed number of sites, Å³, from the stress": 2.7, "Bader charge, e": 2.09, "host atoms' median Bader charges, e": {"Ti": 1.25}}, "search": {"starts": 1}}, {"defect": "Al on the Si site 4c (number 1)", "the added resistivity in the dilute limit, in µΩ·cm per at.%, as a mean over directions": {"r²SCAN": 5.31, "PBEsol": 4.94, "RPBE": 5.3, "LAK": 5.47}, "the methods' range, as % of their mean": 10, "that resistivity along each axis, in r²SCAN": {"a": 3.81, "b": 8.92, "c": 3.2}, "that resistivity from the small cell, in r²SCAN": {"relaxed": 5.47, "with the host's atoms left on their sites": 3.96}, "the relaxed defect, in r²SCAN": {"nearest atoms' distances from it, Å (and those of their sites in the perfect crystal)": ["2 Si at 2.46 (2.53)", "4 Ti at 2.61 (2.54)", "2 Si at 2.92 (2.95)", "2 Si at 2.95 (2.97)", "2 Ti at 2.98 (2.98)"], "largest move of a host atom, Å": 0.08, "distance from the site's middle, Å": 0.22, "swelling of the crystal at a fixed number of sites, Å³, from the stress": 2.5, "Bader charge, e": 0.86, "host atoms' median Bader charges, e": {"Ti": 1.25}}, "search": {"starts": 1}}, {"defect": "Al on the Si site 4c (number 2)", "the added resistivity in the dilute limit, in µΩ·cm per at.%, as a mean over directions": {"r²SCAN": 4.12, "PBEsol": 3.82, "RPBE": 4.15, "LAK": 4.28}, "the methods' range, as % of their mean": 11, "that resistivity along each axis, in r²SCAN": {"a": 1.83, "b": 8.93, "c": 1.58}, "that resistivity from the small cell, in r²SCAN": {"relaxed": 4.25, "with the host's atoms left on their sites": 4.13}, "the relaxed defect, in r²SCAN": {"nearest atoms' distances from it, Å (and those of their sites in the perfect crystal)": ["4 Si at 2.53 (2.51)", "4 Ti at 2.71 (2.66)", "2 Si at 3.07 (3.12)", "2 Si at 3.11 (3.15)"], "largest move of a host atom, Å": 0.05, "swelling of the crystal at a fixed number of sites, Å³, from the stress": 2.3, "Bader charge, e": 1.3, "host atoms' median Bader charges, e": {"Ti": 1.25}}, "search": {"starts": 1}}], "where it sits": {"about": "Each place's energy over the lowest one's, in eV, with any host atom that it replaces returned to the crystal. Vibrations are left out, and this doesn't say how much dissolves. The energies depend on the host's chemical potentials, and are given at the two outer bounds, where one of its own point defects costs nothing. A compound that forms a second phase first can stop an eV or more short of either. A functional is left out if those defects lack it, or if in it they would form by themselves. A place that is lowest at both bounds is lowest at any composition, and otherwise these don't settle it.", "at the bound that is rich in Ti": {"on the Ti site": {"r²SCAN": 4.08, "PBEsol": 4.01, "RPBE": 3.73}, "on the Si site 4c (number 1)": {"r²SCAN": 0.14, "PBEsol": 0.16, "RPBE": 0.15}, "on the Si site 4c (number 2)": {"r²SCAN": 0.0, "PBEsol": 0.0, "RPBE": 0.0}}, "at the bound that is rich in Si": {"on the Ti site": {"r²SCAN": 0.43, "PBEsol": 0.23, "RPBE": 0.45}, "on the Si site 4c (number 1)": {"r²SCAN": 0.14, "PBEsol": 0.16, "RPBE": 0.15}, "on the Si site 4c (number 2)": {"r²SCAN": 0.0, "PBEsol": 0.0, "RPBE": 0.0}}, "halfway between those": {"on the Ti site": {"r²SCAN": 2.25, "PBEsol": 2.12, "RPBE": 2.09}, "on the Si site 4c (number 1)": {"r²SCAN": 0.14, "PBEsol": 0.16, "RPBE": 0.15}, "on the Si site 4c (number 2)": {"r²SCAN": 0.0, "PBEsol": 0.0, "RPBE": 0.0}}}, "series": ["The resistivity of Al in place of an atom in conductors for wiring", "The resistivity of foreign atoms on the Ti site of TiSi2 (C49)", "The resistivity of foreign atoms on the Si site 4c (number 1) of TiSi2 (C49)", "The resistivity of foreign atoms on the Si site 4c (number 2) of TiSi2 (C49)"], "structures, in r²SCAN": {"crystal": {"primitive vectors, Å": [[3.5275, 0.0, 0.0], [0.0, 0.0, 3.5654], [1.7638, -6.7569, 0.0]], "atoms, Å": ["Ti 1.7638 -5.3624 2.6741", "Ti 3.5275 -1.3945 0.8914", "Si 1.7638 -0.7882 2.6741", "Si 3.5275 -5.9687 0.8914", "Si 3.5275 -3.374 2.6741", "Si 1.7638 -3.3829 0.8914"], "supercell, in primitive vectors": [[-3, -3, 0], [3, -3, 0], [2, 0, 2]]}, "Al on the Ti site": {"place in the crystal, Å": [1.764, -5.362, 2.674], "nearest atoms, from there": ["Al 0 -0.05 0", "Si 1.784 -0.592 1.796", "Si 1.784 -0.592 -1.796", "Si -1.784 -0.592 -1.796", "Si -1.784 -0.592 1.796", "Si 0 1.953 1.79", "Si 0 1.953 -1.79", "Si 1.782 1.975 0", "Si -1.782 1.975 0", "Si -1.772 -2.163 0", "Si 1.772 -2.163 0", "Ti 0 -2.776 -1.782", "Ti 0 -2.776 1.782", "Ti 3.541 0.008 0", "Ti -3.541 0.008 0", "Ti 0 0.002 3.574", "Ti 0 0.002 -3.574", "Si 3.539 1.978 -1.787", "Si 3.539 1.978 1.787", "Si -3.539 1.978 -1.787", "Si -3.539 1.978 1.787", "Si -1.769 1.984 -3.574", "Si 1.769 1.984 3.574", "Si 1.769 1.984 -3.574", "Si -1.769 1.984 3.574"]}, "Al on the Si site 4c (number 1)": {"place in the crystal, Å": [1.764, -0.788, 2.674], "nearest atoms, from there": ["Al 0 -0.221 0", "Si 0 1.503 -1.757", "Si 0 1.503 1.757", "Ti 1.807 -0.604 1.842", "Ti 1.807 -0.604 -1.842", "Ti -1.807 -0.604 -1.842", "Ti -1.807 -0.604 1.842", "Ti -1.771 2.18 0", "Ti 1.771 2.18 0", "Si 1.764 -2.553 0", "Si -1.764 -2.553 0", "Si 0 -2.572 1.79", "Si 0 -2.572 -1.79", "Si 3.512 0.009 0", "Si -3.512 0.009 0", "Si 0 0.002 3.582", "Si 0 0.002 -3.582", "Si 0 4.159 0", "Si 3.53 1.578 -1.789", "Si 3.53 1.578 1.789", "Si -3.53 1.578 1.789", "Si -3.53 1.578 -1.789", "Ti -1.76 2.179 3.569", "Ti 1.76 2.179 -3.569", "Ti 1.76 2.179 3.569", "Ti -1.76 2.179 -3.569", "Ti 0 -4.552 0"]}, "Al on the Si site 4c (number 2)": {"place in the crystal, Å": [3.528, -3.374, 2.674], "nearest atoms, from there": ["Al 0 0.008 0", "Si 1.779 -0.011 -1.798", "Si 1.779 -0.011 1.798", "Si -1.779 -0.011 1.798", "Si -1.779 -0.011 -1.798", "Ti 1.807 -2.016 0", "Ti -1.807 -2.016 0", "Ti 0 2.008 1.829", "Ti 0 2.008 -1.829", "Si 1.738 2.537 0", "Si -1.738 2.537 0", "Si 0 -2.55 1.768", "Si 0 -2.55 -1.768", "Si 3.529 0.001 0", "Si -3.529 0.001 0", "Si 0 -0.003 3.57", "Si 0 -0.003 -3.57", "Si 0 -4.154 0", "Ti 3.535 1.982 -1.785", "Ti 3.535 1.982 1.785", "Ti -3.535 1.982 -1.785", "Ti -3.535 1.982 1.785", "Ti 1.768 -1.992 3.573", "Ti -1.768 -1.992 3.573", "Ti -1.768 -1.992 -3.573", "Ti 1.768 -1.992 -3.573"]}}, "run_times": ["r²SCAN relaxation of the perfect crystal in our DFT code (6 atoms): 19 s on 8 vCPUs (AMD EPYC).", "r²SCAN relaxations from several starts, without symmetry, in our DFT code, 3 runs (72 atoms): 442 to 631 s each on 16 vCPUs (AMD EPYC 9R45, Intel Xeon 6975P-C).", "r²SCAN search for lower electronic states in our DFT code, 3 runs (72 atoms): 611 to 897 s each on 16 vCPUs (Intel Xeon).", "PBEsol stresses of the perfect crystal, for its volume, in our DFT code (6 atoms): 44 s on 8 vCPUs (AMD EPYC).", "PBEsol search for lower electronic states in our DFT code, 3 runs (72 atoms): 262 to 493 s each on 16 vCPUs (Intel Xeon, Intel Xeon 6975P-C).", "RPBE stresses of the perfect crystal, for its volume, in our DFT code (6 atoms): 44 s on 8 vCPUs (AMD EPYC).", "RPBE search for lower electronic states in our DFT code, 3 runs (72 atoms): 222 to 317 s each on 16 vCPUs (Intel Xeon, Intel Xeon 6975P-C, Intel Xeon Platinum 8488C).", "r²SCAN relaxation in our DFT code, 3 runs (216 atoms): 362 to 513 s each on 16 vCPUs (Intel Xeon, Intel Xeon 6975P-C).", "r²SCAN residual resistivity in our DFT code, 9 runs (72 to 216 atoms): 84 to 1,325 s each on 16 vCPUs (AMD EPYC, AMD EPYC 9755, Intel Xeon, Intel Xeon 6975P-C).", "PBEsol residual resistivity in our DFT code, 3 runs (216 atoms): 283 to 572 s each on 16 vCPUs (Intel Xeon, Intel Xeon 6975P-C).", "RPBE residual resistivity in our DFT code, 3 runs (216 atoms): 437 to 960 s each on 16 vCPUs (Intel Xeon 6975P-C, Intel Xeon Platinum 8259CL).", "LAK stresses of the perfect crystal, for its volume, in our DFT code (6 atoms): 48 s on 8 vCPUs (AMD EPYC).", "LAK residual resistivity in our DFT code, 3 runs (216 atoms): 477 to 641 s each on 16 vCPUs (Intel Xeon 6975P-C).", "r²SCAN single point on the perfect supercell in our DFT code, 2 runs (72 to 216 atoms): 15 to 43 s each on 16 vCPUs (AMD EPYC).", "PBEsol single point on the perfect supercell in our DFT code (216 atoms): 36 s on 16 vCPUs (AMD EPYC).", "RPBE single point on the perfect supercell in our DFT code (216 atoms): 34 s on 16 vCPUs (AMD EPYC).", "r²SCAN stresses of the perfect crystal, for its volume, in our DFT code (6 atoms): 57 s on 8 vCPUs (AMD EPYC)."]}